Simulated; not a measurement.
{"material": "amorphous Ta₀.₉Be₀.₁O₂.₃₅ on monolayer MoS₂", "family": "amorphous insulators on monolayer channels", "design": {"channel": "MoS2", "host": "Ta", "guest": "Be", "share": 0.1, "nitrogen": 0}, "what": "one periodic stack of amorphous Ta₀.₉Be₀.₁O₂.₃₅ and monolayer MoS₂, with two interfaces", "formula": "Be3Mo12Ta30H8O82S24", "method": "A stack is periodic, with one perfect trigonal prismatic sheet of 12 formula units between the two faces of a film of the insulator. The film was melted and quenched alone by the learned potential PET-MAD, with every mass set to 25 u, and four hydrogens on each face, which extra anions balance (two H₂O in an oxide). Restraints kept it within 21 Å, the anions apart, and each hydrogen on an anion near its face. That potential, with D3's dispersion, laid the sheet on the film and set the stack's height. Then r²SCAN+rVV10 relaxed its atoms for up to about eight steps at Γ, and r²SCAN at one other k-point lined up the sheet and the film's middle by the potentials at their atoms. The insulator's edges are medians over 6 cells of the glass alone, which PET-MAD quenched and r²SCAN relaxed. They are from PBE0 with 1/ε∞ of exact exchange, in one snapshot of PET-MAD's zero-point and 300 K vibrations. The sheet is cut from the 2H crystal, as r²SCAN+rVV10 relaxes that. Its edges are the free sheet's in HSE06, each moved as spin–orbit coupling moves r²SCAN's. The code is our DFT code, but for the crystal, the spin–orbit shifts and the glass's ε∞, which are VASP's.", "check_against_measurements": {"summary": "This method failed its check, against 20 barriers for holes by photoemission on MoS₂ and WS₂ of one or more layers. A change of insulator was 1.31 eV off (root mean square), where 0.5 was allowed and predicting no change gives 1.28. The values were 1.0 eV off, and the worst, one each of TiO₂ and ZnO, 2.5 eV. Three changes of channel on silica were 0.95 eV off, against 0.57. Six conduction edges by internal photoemission were from 0.4 eV too low to 1.4 eV too high. These figures are from before hydrogen was tethered to the anions in the melt. The channel's gap, which the barrier for electrons subtracts, is unchecked, as are the density, the permittivity and the bonds.", "properties": {}}, "caveats": ["The barriers rest on the dipoles of the film's faces, which the potential and the assumed amount of hydrogen set, and the standard errors leave that out. The potential feels no long-range field, and nothing keeps a film unpolarised. So a stack's barriers are for the film's middle, between faces whose own can differ by 2 eV. An insulator that is grown on a sheet may meet it quite differently, and its screening of the sheet's gap isn't included.", "A stack has a gap if r²SCAN gives it over 0.3 eV at its one k-point. The others are averaged in, and the mean is unsound if they are the majority.", "By our own rule, a cell is partly crystallised if its cations' strongest Bragg peak is over half a perfect crystal's. Glassy ones have 0.15 to 0.4 of it, and some lie between.", "The hybrid's gaps of these glasses can miss those of real films by about 2 eV either way. Silica's is 9.9 eV against a measured 8.9 (Afanas'ev and Stesmans, 2000).", "The quick quench leaves defects in some films, such as molecules of water, or silicon with under four anions."], "this_stack": {"electron_barrier_ev": 1.832, "hole_barrier_ev": 1.544, "r2scan_gap_at_one_k_point_ev": 2.135}, "mean_of_all_stacks": {"electron_barrier_ev": 1.167, "hole_barrier_ev": 2.209, "percent_with_a_gap": 100.0}, "partly_crystallised": false, "strongest_bragg_peak_of_the_cations": 0.269, "closest_pair_across_without_hydrogen": {"atoms": "S–O", "angstrom": 3.09}, "hydrogens_on_no_anion": 0, "oxygens_with_two_or_more_hydrogens": 2, "quench_ps": 14.4, "structure_from_learned_potential": {"lattice_angstrom": [[11.0, 0.0, 0.0], [-5.5, 9.526, 0.0], [0.0, 0.0, 26.207]], "sites_fractional": [["Mo", 0.1678, 0.6625, 0.0502], ["S", 0.8353, 0.3301, 0.9912], ["S", 0.8358, 0.3301, 0.1099], ["Mo", 0.3345, 0.996, 0.0502], ["S", 0.0011, 0.6628, 0.9913], ["S", 0.0024, 0.6633, 0.1098], ["Mo", 0.1684, 0.1632, 0.0506], ["S", 0.8362, 0.8307, 0.992], ["S", 0.8357, 0.8304, 0.11], ["Mo", 0.3342, 0.4955, 0.0506], ["S", 0.0017, 0.163, 0.9913], ["S", 0.0018, 0.1634, 0.1099], ["Mo", 0.5014, 0.8293, 0.0503], ["S", 0.1682, 0.4958, 0.9911], ["S", 0.168, 0.4966, 0.1097], ["Mo", 0.5014, 0.3305, 0.0509], ["S", 0.1676, 0.9963, 0.9914], ["S", 0.1687, 0.997, 0.1098], ["Mo", 0.6687, 0.6625, 0.0508], ["S", 0.3352, 0.3297, 0.9913], ["S", 0.3342, 0.33, 0.11], ["Mo", 0.8355, 0.9969, 0.0507], ["S", 0.5017, 0.662, 0.9914], ["S", 0.501, 0.6629, 0.1099], ["Mo", 0.6694, 0.1633, 0.0505], ["S", 0.3349, 0.8295, 0.9908], ["S", 0.3342, 0.8289, 0.1095], ["Mo", 0.8351, 0.4963, 0.0508], ["S", 0.5025, 0.1641, 0.9915], ["S", 0.5022, 0.1636, 0.1092], ["Mo", 0.0023, 0.8297, 0.0508], ["S", 0.6682, 0.495, 0.9919], ["S", 0.6689, 0.4968, 0.1103], ["Mo", 0.0017, 0.3295, 0.0505], ["S", 0.6687, 0.9964, 0.9912], ["S", 0.6682, 0.996, 0.1098], ["O", 0.9737, 0.1137, 0.7721], ["Be", 0.4737, 0.0956, 0.522], ["O", 0.5754, 0.1592, 0.3881], ["O", 0.9763, 0.2638, 0.3942], ["O", 0.9631, 0.1998, 0.4896], ["O", 0.6279, 0.9397, 0.532], ["Ta", 0.311, 0.1511, 0.8197], ["O", 0.3429, 0.0799, 0.8821], ["O", 0.4843, 0.7513, 0.4665], ["O", 0.5151, 0.7697, 0.7062], ["Ta", 0.4272, 0.9922, 0.4095], ["O", 0.7299, 0.4218, 0.8434], ["Ta", 0.9747, 0.2749, 0.7477], ["O", 0.8474, 0.1343, 0.5783], ["O", 0.5896, 0.2341, 0.2955], ["O", 0.5573, 0.7633, 0.6094], ["Ta", 0.232, 0.5135, 0.5884], ["Ta", 0.492, 0.6126, 0.6598], ["O", 0.9817, 0.9757, 0.471], ["Ta", 0.9882, 0.1381, 0.6259], ["O", 0.8305, 0.279, 0.7836], ["O", 0.141, 0.4833, 0.5131], ["Ta", 0.2236, 0.0274, 0.6826], ["O", 0.0883, 0.3444, 0.6124], ["O", 0.7498, 0.0317, 0.4464], ["O", 0.1091, 0.8823, 0.6312], ["O", 0.2008, 0.3357, 0.3329], ["Be", 0.6422, 0.2817, 0.3515], ["O", 0.3065, 0.8905, 0.6986], ["O", 0.3959, 0.0216, 0.2162], ["Ta", 0.6411, 0.8275, 0.4129], ["O", 0.9083, 0.6402, 0.6704], ["O", 0.0487, 0.078, 0.3575], ["Be", 0.3679, 0.7839, 0.3528], ["O", 0.5644, 0.5861, 0.8036], ["O", 0.3926, 0.1309, 0.6469], ["O", 0.3647, 0.1468, 0.5234], ["O", 0.9893, 0.5214, 0.4335], ["O", 0.9135, 0.185, 0.6841], ["O", 0.1109, 0.0215, 0.8316], ["Ta", 0.023, 0.3767, 0.4546], ["O", 0.6103, 0.3746, 0.4813], ["O", 0.3647, 0.9205, 0.3247], ["O", 0.2754, 0.1015, 0.7497], ["Ta", 0.2847, 0.6679, 0.4732], ["O", 0.2051, 0.7547, 0.508], ["Ta", 0.4167, 0.078, 0.2844], ["O", 0.7164, 0.497, 0.7556], ["O", 0.3765, 0.473, 0.6098], ["O", 0.4034, 0.3606, 0.3788], ["Ta", 0.6797, 0.3189, 0.7745], ["O", 0.7791, 0.8894, 0.8254], ["Ta", 0.8565, 0.7875, 0.6806], ["O", 0.3257, 0.8548, 0.5972], ["O", 0.1653, 0.1956, 0.4381], ["O", 0.784, 0.8038, 0.5599], ["Ta", 0.2428, 0.1791, 0.3694], ["Ta", 0.5878, 0.7531, 0.5365], ["O", 0.574, 0.0312, 0.6451], ["O", 0.3357, 0.6434, 0.3281], ["O", 0.6971, 0.6461, 0.8918], ["O", 0.4687, 0.5112, 0.2919], ["O", 0.3716, 0.6541, 0.5412], ["O", 0.8799, 0.9357, 0.6415], ["O", 0.0819, 0.1187, 0.5651], ["O", 0.638, 0.2629, 0.7032], ["O", 0.6137, 0.1634, 0.5531], ["Ta", 0.4895, 0.3727, 0.534], ["O", 0.5545, 0.797, 0.8671], ["O", 0.6048, 0.9761, 0.7776], ["O", 0.39, 0.6685, 0.7941], ["Ta", 0.1359, 0.7939, 0.5718], ["O", 0.5609, 0.5634, 0.5304], ["O", 0.0217, 0.8952, 0.7254], ["O", 0.4635, 0.004, 0.4773], ["O", 0.2365, 0.5013, 0.4236], ["O", 0.5293, 0.8915, 0.3778], ["O", 0.8424, 0.6461, 0.4588], ["O", 0.3069, 0.6348, 0.6483], ["O", 0.5548, 0.3485, 0.5961], ["O", 0.2931, 0.7742, 0.4106], ["O", 0.5027, 0.2045, 0.802], ["O", 0.9385, 0.68, 0.5548], ["Ta", 0.3552, 0.511, 0.3656], ["O", 0.1579, 0.3975, 0.774], ["Ta", 0.1784, 0.1265, 0.5076], ["Ta", 0.7572, 0.1255, 0.518], ["O", 0.0945, 0.5958, 0.5999], ["Ta", 0.4176, 0.8514, 0.6589], ["O", 0.7957, 0.3538, 0.6212], ["O", 0.7345, 0.4251, 0.377], ["O", 0.1431, 0.1391, 0.6639], ["O", 0.2917, 0.1365, 0.3012], ["O", 0.8138, 0.91, 0.3796], ["O", 0.9094, 0.7384, 0.8131], ["O", 0.5443, 0.6426, 0.3844], ["O", 0.2899, 0.0514, 0.4024], ["Ta", 0.9482, 0.5049, 0.6499], ["Ta", 0.7319, 0.5864, 0.8254], ["Ta", 0.9446, 0.9297, 0.7914], ["O", 0.8192, 0.3125, 0.4786], ["O", 0.2999, 0.3286, 0.52], ["O", 0.3326, 0.33, 0.8269], ["Ta", 0.8928, 0.7929, 0.5088], ["O", 0.403, 0.4764, 0.7162], ["O", 0.7169, 0.7823, 0.4732], ["Ta", 0.594, 0.2128, 0.6332], ["Ta", 0.6009, 0.8177, 0.783], ["Ta", 0.7866, 0.4595, 0.4439], ["O", 0.7674, 0.8178, 0.7379], ["O", 0.6704, 0.634, 0.6625], ["O", 0.002, 0.4483, 0.7067], ["O", 0.1115, 0.92, 0.5257], ["Ta", 0.358, 0.488, 0.7828], ["Ta", 0.9432, 0.0799, 0.4177], ["H", 0.5564, 0.5178, 0.3017], ["H", 0.431, 0.0685, 0.1836], ["H", 0.1036, 0.3126, 0.3338], ["H", 0.4912, 0.5972, 0.2744], ["H", 0.7704, 0.7006, 0.9159], ["H", 0.604, 0.7509, 0.8815], ["H", 0.2634, 0.0172, 0.9026], ["H", 0.4552, 0.7344, 0.8719]]}, "structure_after_r2scan": {"lattice_angstrom": [[11.0, 0.0, 0.0], [-5.5, 9.526, 0.0], [0.0, 0.0, 26.207]], "sites_fractional": [["Mo", 0.1885, 0.6425, 0.0478], ["S", 0.8552, 0.3093, 0.9879], ["S", 0.8553, 0.3089, 0.1072], ["Mo", 0.355, 0.9755, 0.0474], ["S", 0.0215, 0.6424, 0.9883], ["S", 0.0217, 0.6415, 0.1076], ["Mo", 0.1883, 0.1425, 0.0477], ["S", 0.8563, 0.81, 0.9893], ["S", 0.8548, 0.8091, 0.1077], ["Mo", 0.3548, 0.4755, 0.0479], ["S", 0.0215, 0.1425, 0.9881], ["S", 0.0223, 0.1432, 0.1074], ["Mo", 0.5218, 0.8094, 0.0479], ["S", 0.1886, 0.476, 0.9881], ["S", 0.1883, 0.4757, 0.1073], ["Mo", 0.5217, 0.3096, 0.0474], ["S", 0.187, 0.9744, 0.9887], ["S", 0.1888, 0.9761, 0.1074], ["Mo", 0.688, 0.642, 0.048], ["S", 0.3548, 0.3092, 0.9878], ["S", 0.355, 0.3088, 0.1073], ["Mo", 0.8553, 0.9765, 0.0481], ["S", 0.5211, 0.6422, 0.9886], ["S", 0.5213, 0.6423, 0.1075], ["Mo", 0.6892, 0.1425, 0.0475], ["S", 0.3553, 0.8089, 0.9879], ["S", 0.355, 0.8093, 0.1073], ["Mo", 0.8548, 0.4754, 0.0478], ["S", 0.5223, 0.1427, 0.9879], ["S", 0.5225, 0.1431, 0.1064], ["Mo", 0.0219, 0.8085, 0.0484], ["S", 0.6886, 0.4759, 0.9881], ["S", 0.688, 0.4754, 0.1074], ["Mo", 0.0219, 0.3093, 0.0476], ["S", 0.6889, 0.9757, 0.9881], ["S", 0.6884, 0.9761, 0.1075], ["O", 0.9624, 0.1179, 0.7711], ["Be", 0.4708, 0.1053, 0.5235], ["O", 0.5838, 0.1684, 0.3867], ["O", 0.9725, 0.2709, 0.3955], ["O", 0.9568, 0.2081, 0.4906], ["O", 0.6265, 0.9465, 0.5357], ["Ta", 0.3031, 0.1571, 0.8208], ["O", 0.335, 0.0785, 0.8812], ["O", 0.4827, 0.7685, 0.4687], ["O", 0.507, 0.7729, 0.7074], ["Ta", 0.4332, 0.0054, 0.4095], ["O", 0.7273, 0.4337, 0.8444], ["Ta", 0.9669, 0.283, 0.7486], ["O", 0.8429, 0.1444, 0.579], ["O", 0.5766, 0.2442, 0.2954], ["O", 0.547, 0.7674, 0.6107], ["Ta", 0.2244, 0.5211, 0.5889], ["Ta", 0.4812, 0.6132, 0.6607], ["O", 0.974, 0.9822, 0.4737], ["Ta", 0.9801, 0.1443, 0.6269], ["O", 0.8244, 0.2857, 0.7861], ["O", 0.132, 0.4936, 0.513], ["Ta", 0.2157, 0.0345, 0.6834], ["O", 0.0845, 0.3503, 0.612], ["O", 0.7441, 0.0381, 0.4479], ["O", 0.1085, 0.8926, 0.6308], ["O", 0.1945, 0.3405, 0.3338], ["Be", 0.6367, 0.2918, 0.3504], ["O", 0.2989, 0.895, 0.6991], ["O", 0.3871, 0.0298, 0.2145], ["Ta", 0.6363, 0.8322, 0.4145], ["O", 0.9039, 0.6503, 0.6715], ["O", 0.0421, 0.0845, 0.3591], ["Be", 0.3685, 0.7951, 0.3528], ["O", 0.5557, 0.5907, 0.8039], ["O", 0.3872, 0.1393, 0.6498], ["O", 0.3571, 0.1494, 0.5258], ["O", 0.9771, 0.5254, 0.432], ["O", 0.9074, 0.1961, 0.6841], ["O", 0.1018, 0.0309, 0.8333], ["Ta", 0.0134, 0.3844, 0.4554], ["O", 0.5991, 0.3757, 0.4817], ["O", 0.3678, 0.9325, 0.3249], ["O", 0.2661, 0.1052, 0.7513], ["Ta", 0.282, 0.6769, 0.4728], ["O", 0.2069, 0.766, 0.5084], ["Ta", 0.4088, 0.0844, 0.283], ["O", 0.711, 0.5056, 0.7562], ["O", 0.369, 0.4771, 0.6101], ["O", 0.3972, 0.3653, 0.3793], ["Ta", 0.6747, 0.3271, 0.7757], ["O", 0.7714, 0.8941, 0.8257], ["Ta", 0.8442, 0.7918, 0.6814], ["O", 0.3208, 0.8566, 0.5981], ["O", 0.1598, 0.1984, 0.4392], ["O", 0.7793, 0.8076, 0.5627], ["Ta", 0.2375, 0.1846, 0.37], ["Ta", 0.5815, 0.7584, 0.5383], ["O", 0.5666, 0.0376, 0.6473], ["O", 0.3337, 0.6525, 0.329], ["O", 0.6869, 0.6535, 0.8917], ["O", 0.464, 0.5134, 0.2937], ["O", 0.3661, 0.6503, 0.5399], ["O", 0.8704, 0.9436, 0.6438], ["O", 0.0747, 0.1222, 0.5665], ["O", 0.6362, 0.2715, 0.7046], ["O", 0.6077, 0.1694, 0.5561], ["Ta", 0.4826, 0.3788, 0.5352], ["O", 0.5468, 0.7998, 0.868], ["O", 0.5966, 0.981, 0.7783], ["O", 0.3822, 0.6731, 0.7948], ["Ta", 0.1326, 0.8008, 0.5722], ["O", 0.56, 0.5698, 0.5326], ["O", 0.0127, 0.9026, 0.7255], ["O", 0.4761, 0.0255, 0.4773], ["O", 0.2314, 0.5097, 0.424], ["O", 0.5298, 0.8989, 0.3775], ["O", 0.8307, 0.6476, 0.4611], ["O", 0.2995, 0.6373, 0.6499], ["O", 0.5468, 0.3538, 0.5977], ["O", 0.2938, 0.7862, 0.4109], ["O", 0.4971, 0.2165, 0.8029], ["O", 0.9351, 0.6845, 0.556], ["Ta", 0.3487, 0.5177, 0.3659], ["O", 0.1497, 0.402, 0.7748], ["Ta", 0.1722, 0.131, 0.5092], ["Ta", 0.7497, 0.1316, 0.5188], ["O", 0.0899, 0.6033, 0.6008], ["Ta", 0.4125, 0.8567, 0.6606], ["O", 0.7898, 0.363, 0.6221], ["O", 0.7225, 0.4359, 0.3761], ["O", 0.136, 0.1466, 0.6652], ["O", 0.2802, 0.1366, 0.3021], ["O", 0.8096, 0.9149, 0.3824], ["O", 0.9056, 0.7471, 0.8143], ["O", 0.5361, 0.646, 0.3879], ["O", 0.2955, 0.0633, 0.4029], ["Ta", 0.942, 0.5139, 0.6507], ["Ta", 0.7271, 0.5959, 0.8251], ["Ta", 0.9387, 0.9374, 0.7919], ["O", 0.8104, 0.3184, 0.4789], ["O", 0.2934, 0.3339, 0.5203], ["O", 0.3248, 0.3359, 0.829], ["Ta", 0.8855, 0.7972, 0.5107], ["O", 0.3946, 0.4797, 0.7175], ["O", 0.711, 0.7883, 0.4755], ["Ta", 0.5881, 0.2201, 0.6345], ["Ta", 0.5922, 0.8225, 0.7836], ["Ta", 0.7747, 0.4633, 0.4433], ["O", 0.7559, 0.8187, 0.7393], ["O", 0.661, 0.6372, 0.6621], ["O", 0.9933, 0.4568, 0.7079], ["O", 0.1055, 0.9235, 0.5258], ["Ta", 0.3503, 0.4926, 0.7842], ["Ta", 0.9386, 0.0871, 0.4196], ["H", 0.5356, 0.4913, 0.3036], ["H", 0.4375, 0.072, 0.1832], ["H", 0.0966, 0.3154, 0.3343], ["H", 0.5104, 0.604, 0.2773], ["H", 0.7644, 0.7103, 0.9141], ["H", 0.5971, 0.7527, 0.8813], ["H", 0.2536, 0.005, 0.8983], ["H", 0.4476, 0.7368, 0.8726]]}, "definitions": "The barrier for holes is the channel's valence edge less the insulator's, and that for electrons is the insulator's conduction edge less the channel's. By our own rule, the glass's valence edge passes over one filled level for every 20 anions, which in oxides usually puts it 0.2 to 0.7 eV under the highest, and with nitrogen can put it further. Its conduction edge passes over up to as many empty levels that are spread over fewer than ten atoms.", "run_times": ["r²SCAN and HSE06 on the channel in our DFT code, 2 runs (3 to 12 atoms): 8 to 30 s each on 16 vCPUs (AMD EPYC, Intel Xeon).", "melt, quench and vibrations of the glass with PET-MAD, 6 runs (97 atoms): 1,395 to 1,918 s each on 4 vCPUs (AMD EPYC).", "r²SCAN relaxation of the glass in our DFT code, 6 runs (97 atoms): 263 to 558 s each on 16 vCPUs (AMD EPYC, Intel Xeon).", "levels of the glass in our DFT code, once with HSE06 and twice with dielectric-dependent PBE0, 6 runs (97 atoms): 185 to 330 s each on 16 vCPUs (AMD EPYC).", "melt and quench of the film with PET-MAD, 16 runs (123 atoms): 1,360 to 2,225 s each on 4 vCPUs (AMD EPYC).", "relaxation of the sheet on the film with PET-MAD and D3, 16 runs (159 atoms): 484 to 1,127 s each on 4 vCPUs (AMD EPYC).", "r²SCAN+rVV10 relaxation of the stack in our DFT code, 16 runs (159 atoms): 62 to 156 s each on 16 vCPUs (AMD EPYC, Intel Xeon)."]}